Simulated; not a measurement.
{"formula": "Sr4AgIn", "space_group": "P2_1/m", "property": "Bader charges", "method": {"name": "r²SCAN, with Bader's analysis of the density", "program": "our DFT code", "known_error": "In our tests on over 100 crystals, our DFT code's and VASP's mean charges of an element differed by 0.01 e in the median, and by about 0.3 e at most, in perchlorates, where our DFT code's match a calculation with all the electrons."}, "notes": ["A Bader charge is not an oxidation state: in a salt it's usually smaller, and in an alloy it also counts how the atoms share the space.", "Our own script averages the atoms' charges, and gives any maximum of the density on a bond between two like atoms of a non-metal or metalloid to those atoms.", "Electrons between the atoms, as in an electride, count as an atom's unless the density has a maximum there."], "structure": {"cell": {"a": 6.159, "b": 8.186, "c": 9.374, "beta": 100.98}, "sites": [["Sr", "2e", 0.1388, 0.25, 0.069], ["Sr", "2e", 0.783, 0.25, 0.6269], ["Sr", "4f", 0.3222, 0.5145, 0.7355], ["Ag", "2e", 0.6182, 0.25, 0.9564], ["In", "2e", 0.228, 0.25, 0.4298]], "relaxed_in": "r²SCAN", "starting_structure": "a calculated one from the Alexandria database"}, "values": {"mean_charges_e": {"Sr": 1.14, "Ag": -1.96, "In": -2.59}, "mean_basin_volumes_Å3": {"Sr": 26.8, "Ag": 54.4, "In": 70.2}}, "ground_state": {"method": "r²SCAN", "program": "our DFT code", "energy_above_hull_meV_per_atom": 80, "magnetic_order": "none"}, "run_times": {"this_property": ["Our DFT code, r²SCAN single point with Bader charges (12 atoms, 192 k-points): 25 s on 16 vCPUs (Intel Xeon)."]}}